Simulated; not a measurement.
{"formula": "FeS2", "space_group": "Pa-3", "property": "the gap in a hybrid made for molecules, with unscreened exchange at long range", "method": {"name": "a long-range corrected hybrid, starting from the crystal as relaxed in r²SCAN", "program": "dft", "settings": {"hybrid": "CAM-B3LYP"}, "run_in": "CAM-B3LYP", "as_run": ["The DFT code calculated the crystal as relaxed in r²SCAN, with no atom moved, in CAM-B3LYP, which has 19% exact exchange at short range and 65% at long range, with parameters fitted to molecules."], "in_general": "CAM-B3LYP (Yanai et al., 2004) and LC-ωPBE (Vydrov and Scuseria, 2006) lack a crystal's screening. Spin–orbit coupling and zero-point motion are left out. Allowing for those, in our tests CAM-B3LYP's gaps were 1 to 3 eV too wide in semiconductors and main-group oxides, and LC-ωPBE's 4 to 5, reaching 5 and 7 with partly filled d shells. CAM-B3LYP was within about 1 eV in alkali halides and alkaline-earth fluorides. The DFT code gives the levels and the moments. Our own scripts find the band edges, taking levels between the k-mesh's points from a like hybrid of shorter range.", "caveats": ["If this gap lies between the filled and the empty d levels of Fe, a hybrid may overstate it, since in pyrite HSE06 sets such levels over 1 eV farther apart than GW does (Zhang and Jiang, 2021, Front. Chem. 9, 747972)."]}, "notes": ["The DFT code calculated the crystal as relaxed in r²SCAN, with no atom moved, in CAM-B3LYP, which has 19% exact exchange at short range and 65% at long range, with parameters fitted to molecules."], "values": {"band_gap_by_CAM-B3LYP_in_eV": 5.42}, "structure": {"cell": {"a": 5.403}, "sites": [["Fe", "4a", 0, 0, 0], ["S", "8c", 0.385, 0.385, 0.385]], "relaxed_in": "r²SCAN", "starting_structure": "a measured one from the Crystallography Open Database"}, "notes_on_the_results": {"notes": ["Band gap (CAM-B3LYP): 5.42 eV, direct, at Γ. If this gap lies between the filled and the empty d levels of Fe, a hybrid may overstate it, since in pyrite HSE06 sets such levels over 1 eV farther apart than GW does (Zhang and Jiang, 2021, Front. Chem. 9, 747972). r²SCAN's own gap is 0.91 eV, from a point near k = (0.45, 0, 0) to Γ, and its least direct gap is 0.99 eV. Here k is in the reciprocal axes of the conventional cell."]}, "run_times": {"this_calculation": ["CAM-B3LYP single point (12 atoms, 5×5×5 k-mesh): 22 s on 16 vCPUs (Intel Xeon).", "The DFT code, double-range-separated hybrid single point with band energies (12 atoms, 5×5×5 k-mesh, bands at 4 k-points): 56 s on 16 vCPUs (AMD EPYC).", "Together these used 21 vCPU-minutes."]}}